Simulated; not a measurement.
{"formula": "BiCrAsO6", "space_group": "C2", "property": "infrared spectrum", "method": {"name": "r²SCAN+U (U = 1 eV on Cr), from the harmonic vibrations at Γ and the Born charges, with those charges from Berry phases, and with the electronic permittivity in HSE06", "program": "dft", "known_error": "In our tests of r²SCAN on 200 measured infrared and Raman lines of 41 crystals, half of the frequencies were within 1.6% and nine in ten within 7%, soft ones worst, but no intensity was compared with a measurement; none of those tests was on a magnet."}, "notes": ["In our tests HSE06's electronic permittivity was 5% below the measured one in MnO, and 7 to 25% below PBEsol+U's in four oxides.", "By symmetry, the optical modes are 11A + 13B, seen in both Raman and infrared spectra.", "Only a few kinds of bond are examined in naming a mode's motion, so it may also stretch others.", "The magnetic order has less symmetry than the atoms, and the modes are averaged over its domains, so any splitting that it causes is left out.", "The lines are at their harmonic, transverse frequencies. Stability away from Γ wasn't calculated. Intensities are areas, averaged over directions and for a mole of the formula as it's written. A relative one has the largest as 100. Brackets give the direction of the field that is absorbed. Only the main shares of the kinetic energy are given.", "r²SCAN can greatly overstate the polar distortion of a salt of Pb or Bi, and the frequencies and the static permittivity may then be well off.", "The values leave out spin–orbit coupling.", "The remaining notes are on the crystal's structure and ground state.", "r²SCAN+U can choose the wrong magnetic order, or give one to a crystal that really has none."], "caution": "Some of these results are doubtful; see the notes after them.", "values": {"infrared_active_lines": 24, "strongest_line_cm-1": 494, "its_intensity_km_per_mol": 1735, "total_intensity_km_per_mol": 10744, "highest_polar_longitudinal_frequency_cm-1": 758, "lines": [{"frequency_cm-1": 99, "symmetry": "B (⊥ b)", "relative_intensity": 31, "raman_active": true, "kinetic_energy": "Bi 49%, O 30%, As 15%"}, {"frequency_cm-1": 110, "symmetry": "B (⊥ b)", "relative_intensity": 29, "raman_active": true, "kinetic_energy": "Bi 50%, O 31%"}, {"frequency_cm-1": 112, "symmetry": "A (∥ b)", "relative_intensity": 14, "raman_active": true, "kinetic_energy": "Bi 51%, O 24%"}, {"frequency_cm-1": 196, "symmetry": "B (⊥ b)", "relative_intensity": 18, "raman_active": true, "kinetic_energy": "Cr 40%, As 32%, O 26%"}, {"frequency_cm-1": 224, "symmetry": "B (⊥ b)", "relative_intensity": 27, "raman_active": true, "kinetic_energy": "O 96%"}, {"frequency_cm-1": 237, "symmetry": "B (⊥ b)", "relative_intensity": 2, "raman_active": true, "kinetic_energy": "O 76%"}, {"frequency_cm-1": 252, "symmetry": "A (∥ b)", "relative_intensity": 0, "raman_active": true, "kinetic_energy": "O 94%"}, {"frequency_cm-1": 327, "symmetry": "B (⊥ b)", "relative_intensity": 30, "raman_active": true, "kinetic_energy": "O 81%, As 16%"}, {"frequency_cm-1": 343, "symmetry": "A (∥ b)", "relative_intensity": 9, "raman_active": true, "kinetic_energy": "O 90%"}, {"frequency_cm-1": 353, "symmetry": "B (⊥ b)", "relative_intensity": 41, "raman_active": true, "kinetic_energy": "Cr 49%, O 41%"}, {"frequency_cm-1": 357, "symmetry": "A (∥ b)", "relative_intensity": 4, "raman_active": true, "kinetic_energy": "O 95%"}, {"frequency_cm-1": 394, "symmetry": "A (∥ b)", "relative_intensity": 18, "raman_active": true, "kinetic_energy": "As 54%, Cr 26%, O 20%"}, {"frequency_cm-1": 410, "symmetry": "B (⊥ b)", "relative_intensity": 84, "raman_active": true, "kinetic_energy": "O 56%, As 39%", "motion": "stretches As–O"}, {"frequency_cm-1": 462, "symmetry": "A (∥ b)", "relative_intensity": 10, "raman_active": true, "kinetic_energy": "O 89%", "motion": "stretches As–O"}, {"frequency_cm-1": 494, "symmetry": "A (∥ b)", "relative_intensity": 100, "raman_active": true, "kinetic_energy": "O 81%, Cr 17%", "motion": "stretches Cr–O"}, {"frequency_cm-1": 497, "symmetry": "B (⊥ b)", "relative_intensity": 24, "raman_active": true, "kinetic_energy": "O 90%", "motion": "stretches Cr–O and As–O"}, {"frequency_cm-1": 511, "symmetry": "B (⊥ b)", "relative_intensity": 56, "raman_active": true, "kinetic_energy": "O 69%, Cr 18%", "motion": "stretches As–O"}, {"frequency_cm-1": 541, "symmetry": "A (∥ b)", "relative_intensity": 38, "raman_active": true, "kinetic_energy": "O 90%", "motion": "stretches Cr–O"}, {"frequency_cm-1": 577, "symmetry": "B (⊥ b)", "relative_intensity": 20, "raman_active": true, "kinetic_energy": "O 91%", "motion": "stretches As–O"}, {"frequency_cm-1": 611, "symmetry": "B (⊥ b)", "relative_intensity": 59, "raman_active": true, "kinetic_energy": "O 76%, Cr 19%", "motion": "stretches Cr–O"}, {"frequency_cm-1": 661, "symmetry": "A (∥ b)", "relative_intensity": 1, "raman_active": true, "kinetic_energy": "O 99%"}, {"frequency_cm-1": 681, "symmetry": "B (⊥ b)", "relative_intensity": 2, "raman_active": true, "kinetic_energy": "O 93%"}, {"frequency_cm-1": 698, "symmetry": "A (∥ b)", "relative_intensity": 0, "raman_active": true, "kinetic_energy": "O 99%"}, {"frequency_cm-1": 707, "symmetry": "A (∥ b)", "relative_intensity": 0, "raman_active": true, "kinetic_energy": "O 98%", "motion": "stretches As–O"}]}, "structure": {"cell": {"a": 5.029, "b": 8.532, "c": 4.974, "beta": 91.23}, "sites": [["Bi", "2a", 0, 0, 0], ["Cr", "2b", 0, 0.6654, 0.5], ["As", "2b", 0, 0.3236, 0.5], ["O", "4c", 0.1253, 0.4847, 0.705], ["O", "4c", 0.1793, 0.1814, 0.7114], ["O", "4c", 0.2002, 0.7993, 0.7089]], "relaxed_in": "r²SCAN+U (U = 1 eV on Cr)", "starting_structure": "a calculated one from the Alexandria database"}, "ground_state": {"method": "r²SCAN+U", "program": "dft", "energy_above_hull_meV_per_atom": 42, "magnetic_order": "antiferromagnetic"}, "notes_on_the_results": {"notes": ["The second strongest line, at 410 cm⁻¹, is 84% as strong as the strongest, so a small error could make them change places.", "The Born charges, as means over directions and each element's atoms, are 5.36 for Bi, 4.56 for Cr, 4.87 for As and −2.47 for O. A line's dipole needn't follow from the mean Born charges, since their principal values run from 3.60 to 5.78 for Cr, from 3.33 to 5.66 for As and from −4.14 to −1.04 for O.", "The remaining notes are on the crystal's structure and ground state.", "In our tests on oxides of tetravalent or pentavalent Cr, so narrow a gap in r²SCAN with a U was typically a quarter of HSE06's. So it may be several times too narrow, though the only one that we could set against measurement was too wide."]}, "run_times": {"this_property": ["r²SCAN+U finite-difference Γ-point phonons with their ground state (18 atoms, 120 k-points, spin-polarised): 12 min on 16 vCPUs (AMD EPYC).", "r²SCAN+U single point with Berry-phase polarisation, 55 runs (18 atoms, 320 k-points, spin-polarised): 40 to 79 s each on 16 vCPUs, summing to 59 min.", "HSE06 single point (18 atoms, 50 k-points, spin-polarised): 6.7 min on 16 vCPUs (AMD EPYC).", "HSE06 DFPT permittivity and Born charges with their ground state (18 atoms, 50 k-points, further k-points of its own for the field's response, spin-polarised): 8.1 min on 32 vCPUs (AMD EPYC).", "Together these used 25 vCPU-hours."]}}